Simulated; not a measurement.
{"formula": "Y6Ir5Zn", "space_group": "Immm", "property": "electric field gradients and quadrupole couplings", "method": {"name": "r²SCAN", "program": "dft", "known_error": "These runs use's own PAW data, which differ from the ground state's."}, "notes": ["The gradients are for atoms at rest. Vzz is the tensor's principal value of largest size. A coupling is the size of eQVzz/h, for the isotope's tabulated quadrupole moment Q (Stone, IAEA, INDC(NDS)-0833, 2021). A site's number counts its element's sites in the structure's order.", "Spin–orbit coupling is left out, which can move the gradients at and beside Ir. In our tests it moved some heavy elements' by next to nothing, and Bi's in Bi₂Se₃ by over half."], "caution": "Some of these results are doubtful; see the notes after them.", "values": {"sites": {"Y1": {"Vzz_1e21_V_per_m2": -3.41, "asymmetry": 0.56}, "Y2": {"Vzz_1e21_V_per_m2": 3.08, "asymmetry": 0.25}, "Ir1": {"Vzz_1e21_V_per_m2": -3.2, "asymmetry": 0.89, "Vzz_axis": "along b", "isotope": "191Ir", "quadrupole_coupling_size_MHz": 63.1, "highest_NQR_line_MHz": 35.4}, "Ir2": {"Vzz_1e21_V_per_m2": 0.74, "asymmetry": 0.09, "Vzz_axis": "along a", "isotope": "191Ir", "quadrupole_coupling_size_MHz": 14.6, "highest_NQR_line_MHz": 7.31}, "Ir3": {"Vzz_1e21_V_per_m2": -0.95, "asymmetry": 0.17, "Vzz_axis": "along c", "isotope": "191Ir", "quadrupole_coupling_size_MHz": 18.7, "highest_NQR_line_MHz": 9.4}, "Zn": {"Vzz_1e21_V_per_m2": -1.52, "asymmetry": 0.11, "isotope": "67Zn", "quadrupole_coupling_size_MHz": 4.48, "highest_NQR_line_MHz": 1.34}}}, "structure": {"cell": {"a": 4.87, "b": 6.814, "c": 14.653}, "sites": [["Y", "4g", 0, 0.2442, 0], ["Y", "8l", 0, 0.2527, 0.3309], ["Ir", "2b", 0, 0.5, 0.5], ["Ir", "4i", 0, 0, 0.167], ["Ir", "4j", 0.5, 0, 0.3359], ["Zn", "2c", 0.5, 0.5, 0]], "relaxed_in": "r²SCAN", "starting_structure": "a calculated one from the Alexandria database"}, "ground_state": {"method": "r²SCAN", "program": "dft", "energy_above_hull_meV_per_atom": 49, "magnetic_order": "none"}, "notes_on_the_results": {"notes": ["At Ir1, a coarser mesh of k-points changes the gradient by 16%.", "At Ir2, a coarser mesh of k-points changes the gradient by 13%.", "At Ir3, a coarser mesh of k-points changes the gradient by 9%.", "By Löwdin's projections in the DFT code, Ir1's d orbitals hold 8.15 electrons, and dxy + dx²−y² − (dxz + dyz)/2 − dz² is 0.00, with z along the axis of Vzz; Ir2's d orbitals hold 8.15 electrons, and dxy + dx²−y² − (dxz + dyz)/2 − dz² is −0.01, with z along the axis of Vzz; Ir3's d orbitals hold 8.16 electrons, and dxy + dx²−y² − (dxz + dyz)/2 − dz² is −0.01, with z along the axis of Vzz. These counts move charge from anions to cations, so they compare only between sites with like neighbours, and to about 0.03 electron. A positive imbalance makes Vzz more positive, but uneven p orbitals, which aren't counted, often outweigh it.", "The gradient at Ir1, Ir2 and Ir3 is less sure than the known error says.", "At Y1, Y2 and Zn, a coarser mesh of k-points may change the gradient by up to a quarter, or by 0.04 × 10²¹ V/m² where it is small.", "Where the asymmetry is near 1, Vzz's sign and axis say little."]}, "run_times": {"this_property": ["r²SCAN single point with electric field gradients (12 atoms, 960 k-points): 82 s on 4 vCPUs (Intel Xeon).", "r²SCAN single point with electric field gradients on a coarser k-mesh as a check (12 atoms, 432 k-points): 36 s on 4 vCPUs (Intel Xeon).", "r²SCAN single point (12 atoms, 432 k-points): 10 s on 16 vCPUs (AMD EPYC).", "Together these used 11 vCPU-minutes."]}}